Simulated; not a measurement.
{"formula": "C6H4IN3", "space_group": "Cmce", "property": "relaxed structure and formation energy", "method": {"name": "r²SCAN+rVV10", "program": "dft", "known_error": "On molecular and organic crystals with hydrogen in our tests, none with a Hubbard U, it put 14 formation energies 0.1 eV per atom below their measured enthalpies, and made volumes 5% too small, on average. Its competing phases and elements may have used any of our builds. Put on one zero, their energies agreed within 0.13 meV per atom in nine of ten, but about one magnetic run in fifty ended in another state."}, "notes": ["The values with spin–orbit coupling rest on a further run, with no atom moved. All the others leave it out.", "The hull is built from a list of measured and predicted phases of these elements, in the same method. Most of those were relaxed by a learned potential and then loosely by DFT, which in a few left the potential's cell as it was.", "The formation energy leaves out zero-point energy, which matters with so much hydrogen, and in our tests those of compounds rich in N–H bonds lay 0.06 to 0.19 eV per atom below their measured enthalpies.", "The cohesive energy is relative to free atoms, and not to free molecules.", "An organic compound can lie far above the hull and still keep, since its bonds change only over high barriers.", "The groups are judged by their atoms' distances, and leave out bonds to metals.", "A label such as C1 counts that element's sites, in the structure's order.", "The formation energy is relative to graphite, H₂ molecules, N₂ molecules and solid I₂.", "In a crystal of molecules, the gap in r²SCAN+rVV10 was typically 35 to 45% narrower than by G₀W₀ in our tests."], "structure": {"cell": {"a": 7.604, "b": 7.911, "c": 23.713}, "sites": [["C", "8f", 0, 0.0905, 0.1119], ["C", "8f", 0, 0.1381, 0.6754], ["C", "8f", 0, 0.1753, 0.9597], ["C", "8f", 0, 0.2356, 0.1462], ["C", "16g", 0.1558, 0.0158, 0.0922], ["H", "16g", 0.1153, 0.1621, 0.5146], ["H", "16g", 0.2176, 0.0661, 0.3949], ["N", "8f", 0, 0.193, 0.495], ["N", "16g", 0.1578, 0.1142, 0.9427], ["I", "8f", 0, 0.0655, 0.2758]], "relaxed_in": "r²SCAN+rVV10", "before_relaxation": {"source": "a measured one from the Crystallography Open Database", "space_group": "Cmce", "cell": {"a": 7.615, "b": 7.899, "c": 24.473}, "sites": [["C", "8f", 0, 0.0834, 0.112], ["C", "8f", 0, 0.1526, 0.6762], ["C", "8f", 0, 0.1741, 0.9598], ["C", "8f", 0, 0.2272, 0.1471], ["C", "16g", 0.1555, 0.0108, 0.092], ["H", "16g", 0.1024, 0.1513, 0.5067], ["H", "16g", 0.2355, 0.0551, 0.3957], ["N", "8f", 0, 0.197, 0.4957], ["N", "16g", 0.1576, 0.1161, 0.9431], ["I", "8f", 0, 0.0482, 0.2748]]}}, "values": {"formation_energy_eV_per_atom": 0.185, "energy_above_hull_meV_per_atom": 406, "cohesive_energy_eV_per_atom": 4.92, "band_gap_eV": 2.67, "gap_is_direct": true, "least_direct_gap_eV": 2.67, "density_g_per_cm3": 2.28, "volume_Å3_per_atom": 12.74, "magnetic_order": "none", "formation_energy_with_spin_orbit_eV_per_atom": 0.187, "band_gap_with_spin_orbit_eV": 2.64, "least_direct_gap_with_spin_orbit_eV": 2.64, "covalent_groups_of_non_metals_per_formula_unit": {"C6H4IN3": 1}, "dimensions_of_bonding": 0, "is_polar": false, "nearest_neighbours_Å": {"H–N": 1.02, "C–H": 1.09, "C–C": 1.22, "C–N": 1.32, "C–I": 1.98}, "neighbours": {"C1": "3 C (2 at 1.40 and 1 at 1.41 Å)", "C2": "1 C at 1.22 Å and 1 I at 1.98 Å (C–C–I 179°)", "C3": "3 N (1 at 1.34 and 2 at 1.36 Å)", "C4": "2 C at 1.22 and 1.41 Å (179° apart)", "C5": "1 H at 1.09 Å, 1 N at 1.32 Å and 1 C at 1.40 Å (N–C–C 123°)", "H1": "1 N at 1.02 Å, facing 1 N at 2.04 Å (N–H···N 176°)", "H2": "1 C at 1.09 Å", "N1": "2 H at 1.02 Å (118° apart) and 1 C at 1.34 Å", "N2": "2 C at 1.32 and 1.36 Å (117° apart)", "I": "1 C at 1.98 Å"}, "lowest_mixture_of_other_formulas": [{"formula": "NH4I", "space_group": "P4/nmm", "share_of_atoms": 0.429, "formation_energy_eV_per_atom": -0.499, "structure_is_from": "the Materials Project"}, {"formula": "C", "share_of_atoms": 0.429}, {"formula": "N2", "space_group": "P4_2/mnm", "share_of_atoms": 0.143, "formation_energy_eV_per_atom": -0.047, "structure_is_from": "the Materials Project"}], "energy_above_that_mixture_meV_per_atom": 406}, "measured": ["The calculation began from the structure of COD 7226904 (doi:10.1039/C6CE02201D).", "Measured: volume 13.14 Å³/atom (120 K, diffraction)."], "notes_on_the_results": {"notes": ["DFT reaches this structure both by itself and after a learned potential has taken the relaxation's first steps. No distortion of lower symmetry was looked for, except any that an order of spins or orbitals brings, so the crystal may be unstable against one.", "The strongest bonds, judged by their lengths, form separate C₆H₄N₃I groups, and the shortest contact between those is H–N at 2.04 Å. Between atoms other than H it is N–N at 3.06 Å.", "Another structure of this formula, a measured one (COD 4024217) in space group P2_1/c, made of separate C₆H₄N₃I molecules whose atoms are bonded differently, lies 13 meV per atom below the crystal. That structure has a formation energy of 0.173 eV per atom and 11.7 Å³ per atom, and is listed with 56 atoms in its primitive cell. On its own mesh of k-points, that structure's gap is 3.0 eV in r²SCAN+rVV10.", "The relaxed crystal is itself among the listed phases, and the Materials Project or the COD lists a sample in its space group.", "No moments survive from a start with parallel spins.", "The band gap is direct, at the zone-boundary point k = (0, 1, 0). The valence bands are as high at a point near k = (0.67, 0, 0), to within 0.01 eV. Here k is in the reciprocal axes of the conventional cell."]}, "run_times": {"relaxation_and_ground_state": ["The learned potential PET-MAD, first guess at the structure, which DFT may not use (56 atoms): 28 s on 4 vCPUs (AMD EPYC).", "r²SCAN+rVV10 single point, 3 runs (56 atoms, 15 k-points): from 8 s to 19 s (spin-polarised) on 16 vCPUs (Intel Xeon), summing to 46 s.", "r²SCAN+rVV10 relaxation, 4 runs (56 atoms): from 10 s (50 k-points, 2 steps) to 54 s (15 k-points, 14 steps) on 16 vCPUs, summing to 2.0 min.", "r²SCAN+rVV10 single point with band energies, 4 runs (56 atoms, 15 k-points): from 9 s (bands at 8 k-points) to 28 s (bands at 42 k-points) on 16 vCPUs (Intel Xeon), summing to 73 s.", "r²SCAN+rVV10+SOC single point with band energies (56 atoms, 15 k-points, bands at 12 k-points): 36 s on 16 vCPUs (Intel Xeon).", "Together these used 75 vCPU-minutes."]}}